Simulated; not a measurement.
{"formula": "SrMg6Si2", "space_group": "P4/mmm", "property": "plasma frequency and Fermi velocity", "method": {"name": "r²SCAN", "program": "The DFT code and BoltzTraP2 26.3.1", "known_error": "In our tests on 28 metals, its plasma frequencies missed the measured ones by 13% in the median and were mostly too high, most of all in the magnets Fe and FeSn, at 1.7 and 2.6 times the measured."}, "notes": ["BoltzTraP2 interpolated the bands from 252 irreducible k-points. The sums over the Fermi surface are at 300 K, without spin–orbit coupling. The plasma frequency is Drude's, unscreened. All electrons are taken to have one mean free path λ, which isn't calculated. Correlations that make electrons heavier are left out."], "structure": {"cell": {"a": 4.445, "c": 10.299}, "sites": [["Sr", "1a", 0, 0, 0], ["Mg", "1b", 0, 0, 0.5], ["Mg", "1d", 0.5, 0.5, 0.5], ["Mg", "4i", 0, 0.5, 0.2757], ["Si", "2h", 0.5, 0.5, 0.1197]], "relaxed_in": "r²SCAN", "starting_structure": "a calculated one from the Alexandria database"}, "values": {"plasma_frequency_eV": 4.72, "rms_fermi_velocity_1e5_m_per_s": 8.1, "resistivity_times_mean_free_path_1e-16_ohm_m2": 18.7, "lowest_plasma_frequency_eV": 4.48, "highest_plasma_frequency_eV": 5.15, "resistivity_times_mean_free_path_along_best_axis_1e-16_ohm_m2": 15.9, "resistivity_times_mean_free_path_along_worst_axis_1e-16_ohm_m2": 20.5}, "ground_state": {"method": "r²SCAN", "program": "dft", "energy_above_hull_meV_per_atom": 35, "magnetic_order": "none"}, "notes_on_the_results": {"notes": ["The plasma frequency is 4.48 eV in the ab plane and 5.15 along c, with a root mean square of 4.72. On their own k-mesh, these sums have 0.29 states per eV and atom at the Fermi level.", "The resistivity times λ is 20.5 × 10⁻¹⁶ Ω m² in the ab plane and 15.9 along c, with a harmonic mean of 18.7."]}, "run_times": {"this_property": ["r²SCAN single point with band energies (9 atoms, 256 k-points, bands at 50 k-points): 12 s on 4 vCPUs (AMD EPYC).", "r²SCAN single point with band energies, 4 runs (9 atoms, 256 k-points): from 6 s (bands at 115 k-points) to 11 s (bands at 320 k-points) on 16 vCPUs (AMD EPYC), summing to 35 s.", "BoltzTraP2, band interpolation and Boltzmann transport, 3 runs (9 atoms, 5 bands): from 6 s (50 irreducible k-points) to 11 s (252 irreducible k-points) on 4 vCPUs (Intel Xeon), summing to 25 s.", "Together these used 12 vCPU-minutes."]}}